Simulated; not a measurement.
{"formula": "BaAcO2Br", "space_group": "I4mm", "property": "effective masses", "method": {"name": "r²SCAN+rVV10 without spin–orbit coupling or phonons, as the bare bands' conductivity masses, averaged over each edge's carriers at 300 K", "program": "The DFT code and BoltzTraP2 26.3.1", "known_error": "In our tests against HSE06 with spin–orbit coupling, r²SCAN's mean masses were 8% off for the electrons of 12 semiconductors and 13% off for the holes of nine, which were mostly too light."}, "notes": ["A carrier's mass is the harmonic mean over directions.", "The distance to the next band is the least at one k-point, among the states within 0.1 eV of the edge.", "Spin–orbit coupling on its heavy atoms can change the masses markedly.", "Values are capped at 50 mₑ. A heavier mass is only rough, and the interpolation's noise can make it far too light.", "Coordinates of k are in the reciprocal axes of the conventional cell.", "The remaining notes are on the crystal's structure and ground state.", "The gap in r²SCAN+rVV10 is typically 20 to 30% too narrow, by our tests."], "values": {"electron_mass_mₑ": 0.48, "electron_masses_by_direction_mₑ": {"in the ab plane": 0.36, "along c": 1.4}, "electron_density_of_states_mass_mₑ": 0.53, "effective_density_of_conduction_states_at_300_K_per_cm3": 9.6e+18, "conduction_bottom_at": "Γ", "distance_to_the_next_conduction_band_eV": 1.44, "hole_mass_mₑ": 2.4, "hole_masses_by_direction_mₑ": {"in the ab plane": 1.6, "along c": "over 50"}, "hole_density_of_states_mass_mₑ": 9.6, "effective_density_of_valence_states_at_300_K_per_cm3": 7.4e+20, "valence_top_at": "near k = (0.31, 0.31, 0)", "distance_to_the_next_valence_band_eV": 0.08}, "structure": {"cell": {"a": 4.261, "c": 13.604}, "sites": [["Ba", "2a", 0, 0, 0], ["Ac", "2a", 0, 0, 0.3175], ["O", "4b", 0, 0.5, 0.3971], ["Br", "2a", 0, 0, 0.659]], "relaxed_in": "r²SCAN+rVV10", "starting_structure": "a calculated one from the Alexandria database"}, "ground_state": {"method": "r²SCAN+rVV10", "program": "dft", "energy_above_hull_meV_per_atom": 35, "magnetic_order": "none"}, "notes_on_the_results": {"notes": ["Holes, whose edge lies at a point near k = (0.31, 0.31, 0): 1.63 mₑ in the ab plane and 77 along c, with a harmonic mean of 2.42. Their density-of-states mass, with all bands and valleys, is 9.55 mₑ. At the edge's own wavevector, the next band lies 0.52 eV lower. Among the states within 0.1 eV of the edge, that vertical distance falls to about 0.08 eV."]}, "run_times": {"this_property": ["r²SCAN+rVV10 single point with band energies, 4 runs (5 atoms, 72 k-points): from 13 s (bands at 1 k-point) to 49 s (bands at 256 k-points) on 4 vCPUs (Intel Xeon), summing to 1.7 min.", "r²SCAN+rVV10 single point with band energies, 3 runs (5 atoms, 72 k-points): from 14 s (bands at 259 k-points) to 17 s (bands at 320 k-points) on 16 vCPUs (Intel Xeon), summing to 46 s.", "BoltzTraP2, band interpolation and Boltzmann transport (5 atoms, 4 bands, 562 irreducible k-points): 20 s on 4 vCPUs (AMD EPYC).", "Together these used 20 vCPU-minutes."]}}